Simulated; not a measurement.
{"formula": "ZnPu2F8", "space_group": "C2/m", "property": "relaxed structure and formation energy", "method": {"name": "r²SCAN+U (U = 1 eV on Pu)", "program": "dft", "known_error": "On 18 oxides and halides of Np and Pu in our tests, each left out of the fit of its elements' energies, it missed measured formation enthalpies by 0.04 eV per atom on average, but, partly against estimated enthalpies, it put some halides 0.05 to 0.27 too low."}, "notes": ["A learned potential took the relaxation's first steps, and DFT finished it. No distortion of lower symmetry was looked for, except any that an order of spins or orbitals brings, so the crystal may be unstable against one.", "The values with spin–orbit coupling rest on a further run, with no atom moved and the spins started along c. All the others leave it out.", "The hull is built from a list of measured and predicted phases of these elements, in the same method. Most of those were relaxed by a learned potential and then loosely by DFT, which in a few left the potential's cell as it was.", "The energies of the metals with a U, and of O₂, F₂ and Cl₂, each have a shift that is fitted to measured formation enthalpies.", "The density takes Pu's mass number as 244.", "A label such as F1 counts that element's sites, in the structure's order.", "The formation energy is relative to hcp Zn, Pu's fitted energy and F₂'s fitted energy.", "Our list of phases has no other structure of this formula, so none was compared.", "The moments on plutonium are the spins alone, without the orbital moment, which opposes the spin and is usually as large or larger. The real moments on plutonium, and their order, may be quite different, or they may vanish. With five 5f electrons plutonium's real moment is about 1 μB at most, and with six it is zero, so a larger spin here doesn't mean a larger real moment.", "Plutonium has no stable isotope, so this crystal is radioactive.", "The formation energy isn't corrected for spin–orbit coupling.", "In our tests on NpO₂ and PuO₂, the gap in r²SCAN+U was 0.9 to 1.4 eV too narrow (against the measured gaps in McCleskey et al., J. Appl. Phys. 113, 013515, 2013).", "With spin–orbit coupling a gap in r²SCAN+U is usually too narrow, so it needn't be nearer the real one than the gap without.", "r²SCAN+U can choose the wrong magnetic order, or give one to a crystal that really has none."], "caution": "Some of these results are doubtful; see the notes after them.", "structure": {"cell": {"a": 9.878, "b": 7.342, "c": 4.697, "beta": 108.66}, "sites": [["Zn", "2a", 0, 0, 0], ["Pu", "4i", 0.3247, 0, 0.6453], ["F", "4i", 0.1205, 0, 0.753], ["F", "4i", 0.4176, 0, 0.1984], ["F", "8j", 0.1473, 0.1874, 0.2632]], "relaxed_in": "r²SCAN+U (U = 1 eV on Pu)", "before_relaxation": {"source": "a calculated one from the Alexandria database", "space_group": "C2/m", "cell": {"a": 9.948, "b": 7.403, "c": 4.762, "beta": 108.99}, "sites": [["Zn", "2a", 0, 0, 0], ["Pu", "4i", 0.3258, 0, 0.646], ["F", "4i", 0.1256, 0, 0.7604], ["F", "4i", 0.4178, 0, 0.1989], ["F", "8j", 0.1469, 0.1887, 0.2695]]}}, "values": {"formation_energy_eV_per_atom": -3.696, "energy_above_hull_meV_per_atom": 90, "band_gap_eV": 1.92, "gap_is_direct": false, "least_direct_gap_eV": 1.99, "density_g_per_cm3": 7.26, "volume_Å3_per_atom": 14.67, "magnetic_order": "antiferromagnetic", "kind_of_order_is_decided_in_this_method": true, "net_moment_μB_per_formula_unit": 0.0, "band_gap_with_spin_orbit_eV": 1.8, "dimensions_of_bonding": 3, "is_polar": false, "nearest_neighbours_Å": {"Zn–F": 1.91, "Pu–F": 2.23}, "neighbours": {"Zn": "6 F (2 at 1.91 and 4 at 2.09 Å) [ZnF₆ octahedron, angles 82 to 98°]", "Pu": "8 F at 2.23 to 2.55 Å [distorted PuF₈ triangular dodecahedron]", "F1": "1 Zn at 1.91 Å and 1 Pu at 2.23 Å", "F2": "3 Pu (1 at 2.41, 1 at 2.46 and 1 at 2.55 Å)", "F3": "1 Zn at 2.09 Å and 2 Pu at 2.34 and 2.48 Å"}, "shortest_distances_of_other_pairs_Å": {"Zn–Pu": 3.64, "Pu–Pu": 3.96}, "lowest_mixture_of_other_formulas": [{"formula": "PuF3", "space_group": "P6_3cm", "share_of_atoms": 0.727, "formation_energy_eV_per_atom": -4.229, "structure_is_by_analogy": true}, {"formula": "ZnF2", "space_group": "P4_2/mnm", "share_of_atoms": 0.273, "formation_energy_eV_per_atom": -2.605, "structure_is_from": "the Materials Project"}], "energy_above_that_mixture_meV_per_atom": 90}, "notes_on_the_results": {"notes": ["Through its 6 F, Zn shares edges with 2 Pu, and corners with 6 Pu. Through its 8 F, Pu shares edges with 1 Zn and 4 Pu, and corners with 3 Zn and 2 Pu.", "Occupations of the f shells' natural orbitals, out of 1 for each spin, with U = 1 eV on Pu: Pu, majority 0.99 × 5, 0.04 × 2 and minority 0.03 × 3, 0.02 × 2, 0.01 × 2. These 5f orbitals are found without spin–orbit coupling, which would mix them, so the real states are combinations of them.", "The electrons with a U may settle in several states, and this is the lowest that a search found in this cell.", "The band gap is indirect, from the zone-boundary point k = (1, 0, −0.5) to the zone-boundary point k = (1, 0, 0). The least direct gap lies at Γ. Here k is in the reciprocal axes of the conventional cell."]}, "run_times": {"relaxation_and_ground_state": ["The learned potential PET-OMat, first guess at the structure, which DFT may not use (11 atoms): 10 s on 4 vCPUs (AMD EPYC).", "r²SCAN+U single point, 15 runs (spin-polarised): from 27 s (11 atoms, 32 k-points, light settings) to 67 s (11 atoms, 60 k-points) on 4 vCPUs (Intel Xeon), summing to 10 min.", "r²SCAN+U single point, 6 runs (spin-polarised): from 14 s (22 atoms, 24 k-points, light settings) to 84 s (11 atoms, 252 k-points) on 16 vCPUs (Intel Xeon), summing to 3.6 min.", "r²SCAN+U search for the lowest filling of the orbitals, 2 runs (11 atoms, 18 k-points, spin-polarised, light settings): 34 to 65 s each on 4 vCPUs (Intel Xeon).", "r²SCAN+U relaxation (11 atoms, 60 k-points, spin-polarised, 9 steps): 96 s on 16 vCPUs (Intel Xeon).", "r²SCAN+U single point with band energies, 2 runs (11 atoms, 252 k-points, spin-polarised): 86 s (bands at 118 k-points) and 1.7 min (bands at 26 k-points) on 16 vCPUs (Intel Xeon).", "r²SCAN+U single point with band energies (11 atoms, 36 k-points, bands at 12 k-points, spin-polarised): 79 s on 4 vCPUs (Intel Xeon).", "r²SCAN+U+SOC single point with band energies, 2 runs (11 atoms, 36 k-points): 2.5 min (bands at 12 k-points) and 12 min (with a search for the band edges over many further k-points) on 16 vCPUs (Intel Xeon).", "Together these used 6.9 vCPU-hours."]}}